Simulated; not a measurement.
{"formula": "Ba4AuSe3", "space_group": "Pm-3m", "property": "relaxed structure and formation energy", "method": {"name": "r²SCAN+rVV10", "program": "dft"}, "notes": ["A learned potential took the relaxation's first steps, and DFT finished it. No distortion of lower symmetry was looked for, except any that an order of spins or orbitals brings, so the crystal may be unstable against one.", "The values with spin–orbit coupling rest on a further run, with no atom moved and the spins started along c. All the others leave it out.", "The hull is built from a list of measured and predicted phases of these elements, in the same method. Most of those were relaxed by a learned potential and then loosely by DFT, which in a few left the potential's cell as it was.", "In our tests the cohesive energies of 22 transition metals missed by 0.4 eV per atom on average, and a compound carries its elements' errors in proportion.", "The states at the Fermi level are averaged over about 0.1 eV.", "A label such as Ba1 counts that element's sites, in the structure's order.", "The formation energy is relative to bcc Ba, fcc Au and trigonal Se.", "Our list of phases has no other structure of this formula, so none was compared.", "r²SCAN+rVV10 can give a metal moments that are too large, or that the real one lacks, and can choose the wrong order."], "caution": "Some of these results are doubtful; see the notes after them.", "values": {"formation_energy_eV_per_atom": -1.895, "energy_above_hull_meV_per_atom": 90, "cohesive_energy_eV_per_atom": 4.5, "band_gap_eV": 0.0, "states_at_fermi_level_per_eV_per_atom": 0.33, "unenhanced_sommerfeld_coefficient_mJ_per_K2_per_mol_of_atoms": 0.77, "density_g_per_cm3": 5.64, "volume_Å3_per_atom": 36.19, "magnetic_order": "ferromagnetic", "kind_of_order_is_decided_in_this_method": false, "net_moment_μB_per_formula_unit": 1.0, "formation_energy_with_spin_orbit_eV_per_atom": -1.899, "band_gap_with_spin_orbit_eV": 0.0, "states_at_fermi_level_with_spin_orbit_per_eV_per_atom": 0.35, "dimensions_of_bonding": 3, "is_polar": false, "nearest_neighbours_Å": {"Ba–Au": 3.31, "Ba–Se": 3.31}, "neighbours": {"Ba1": "6 Se at 3.31 Å [BaSe₆ octahedron]", "Ba2": "2 Au at 3.31 Å and 4 Se at 3.31 Å", "Au": "6 Ba at 3.31 Å [octahedron]", "Se": "6 Ba at 3.31 Å"}, "lowest_mixture_of_other_formulas": [{"formula": "BaSe", "space_group": "Fm-3m", "share_of_atoms": 0.75, "formation_energy_eV_per_atom": -2.395, "structure_is_from": "the Materials Project"}, {"formula": "BaAu", "space_group": "Pnma", "share_of_atoms": 0.25, "formation_energy_eV_per_atom": -0.756, "structure_is_from": "the Materials Project"}], "energy_above_that_mixture_meV_per_atom": 90}, "structure": {"cell": {"a": 6.616}, "sites": [["Ba", "1a", 0, 0, 0], ["Ba", "3c", 0, 0.5, 0.5], ["Au", "1b", 0.5, 0.5, 0.5], ["Se", "3d", 0.5, 0, 0]], "relaxed_in": "r²SCAN+rVV10", "before_relaxation": {"source": "a calculated one from the Alexandria database", "space_group": "Pm-3m", "cell": {"a": 6.711}, "sites": [["Ba", "1a", 0, 0, 0], ["Ba", "3c", 0, 0.5, 0.5], ["Au", "1b", 0.5, 0.5, 0.5], ["Se", "3d", 0.5, 0, 0]]}}, "notes_on_the_results": {"notes": ["A rougher run with slight opposed spins ended close enough in energy to parallel spins that those may not be the lowest, so the kind of order isn't decided.", "Through its 6 Se, Ba1 shares edges with 12 Ba, and corners with 6 Ba (Ba–Se–Ba 180°). Through its 4 Se, Ba2 shares edges with 4 Ba, and corners with 12 Ba (Ba–Se–Ba 90 to 180°). That count leaves out Au."], "on_the_method": {"known_error": "On compounds with a large volume per atom in our tests, it missed measured formation enthalpies by 0.06 eV per atom and volumes by 1.7% on average. Its competing phases and elements may have used any of our builds. Put on one zero, their energies agreed within 0.13 meV per atom in nine of ten, but about one magnetic run in fifty ended in another state."}}, "run_times": {"relaxation_and_ground_state": ["The learned potential PET-MAD, first guess at the structure, which DFT may not use (8 atoms): 14 s on 4 vCPUs (AMD EPYC).", "r²SCAN+rVV10 single point, 4 runs (8 atoms): from 9 s (256 k-points, light settings) to 16 s (256 k-points, spin-polarised, light settings) on 4 vCPUs (Intel Xeon), summing to 52 s.", "r²SCAN+rVV10 single point, 2 runs (16 atoms, 128 k-points, spin-polarised, light settings): 9 to 39 s each on 16 vCPUs (Intel Xeon).", "r²SCAN+rVV10 relaxation, 3 runs (8 atoms): from 12 s (500 k-points, 4 steps) to 14 s (500 k-points, spin-polarised, 3 steps) on 16 vCPUs (Intel Xeon), summing to 39 s.", "r²SCAN+rVV10 single point with band energies, 2 runs (8 atoms, 500 k-points, spin-polarised): 10 s (bands at 4 k-points) and 32 s (bands at 48 k-points) on 16 vCPUs (Intel Xeon).", "r²SCAN+rVV10 single point with density of states (8 atoms, 54 k-points, 432-point k-mesh for the density of states, spin-polarised): 25 s on 4 vCPUs (Intel Xeon).", "r²SCAN+rVV10+SOC single point with density of states (8 atoms, 54 k-points, 432-point k-mesh for the density of states): 33 s on 16 vCPUs (Intel Xeon).", "Together these used 49 vCPU-minutes."]}}